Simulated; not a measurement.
{"formula": "Na2OsO5", "space_group": "Cc", "property": "band gap under pressure", "method": {"name": "r²SCAN, from cells of slightly less and more volume with the shape and atoms relaxed, at 0 K", "program": "dft", "known_error": "In our tests of r²SCAN on nine mostly stiff crystals without moments, the gap's dE/d ln V was on average 1.0 eV from the measured one and its dE/dP 7 meV per GPa, though a soft crystal's error per GPa can be many times that."}, "notes": ["The slopes leave out spin–orbit coupling, which can change them.", "The remaining notes are on the crystal's structure and ground state.", "The gap in r²SCAN is typically 20 to 30% too narrow, by our tests."], "caution": "Some of these results are doubtful; see the notes after them.", "values": {"gap_slope_with_pressure_meV_per_GPa": 11.5, "gap_slope_with_log_volume_eV": -0.35, "least_direct_gap_slope_with_log_volume_eV": -0.11, "hydrostatic_bulk_modulus_GPa": 30.3}, "structure": {"cell": {"a": 11.593, "b": 5.406, "c": 7.939, "beta": 116.08}, "sites": [["Na", "4a", 0, 0.0062, 0], ["Na", "4a", 0.2219, 0.4691, 0.4804], ["Os", "4a", 0.3652, 0.0361, 0.2038], ["O", "4a", 0.0199, 0.3833, 0.8845], ["O", "4a", 0.2103, 0.1055, 0.6186], ["O", "4a", 0.3012, 0.289, 0.2839], ["O", "4a", 0.3644, 0.1723, 0.0036], ["O", "4a", 0.4293, 0.2663, 0.7031]], "relaxed_in": "r²SCAN", "starting_structure": "a calculated one from the Alexandria database"}, "ground_state": {"method": "r²SCAN", "program": "dft", "energy_above_hull_meV_per_atom": 0, "band_gap_eV": 1.84, "band_gap_with_spin_orbit_eV": 1.79, "magnetic_order": "none"}, "notes_on_the_results": {"notes": ["With 2% less and more volume (steps of 0.02 in ln V), and the shape and atoms relaxed, the pressure changes by +0.65 and −0.56 GPa, which is a bulk modulus of 30.3 GPa. Each 1% of volume changes a by 0.17%, b by 0.24% and c by 0.59%, and the angles too.", "The r²SCAN gap changes by +7 meV when squeezed and by −7 meV when stretched, so dE/d ln V is −0.35 eV and dE/dP is 11.5 meV per GPa.", "The least direct gap changes by +1 meV when squeezed and by −3 meV when stretched, so its dE/d ln V is −0.11 eV and its dE/dP is 3.7 meV per GPa. The two sides differ, so that slope is rough.", "A slope of under 1 eV in the volume is within the method's error, so even its sign is unsure."]}, "run_times": {"this_property": ["r²SCAN relaxation in a fixed cell, 9 runs (16 atoms, 200 k-points): from 10 s (2 steps) to 58 s (5 steps) on 16 vCPUs, summing to 5.4 min.", "r²SCAN single point with band energies, 3 runs (16 atoms, bands at 54 k-points): from 11 s to 14 s (both of those: 45 k-points) on 16 vCPUs (Intel Xeon), summing to 39 s.", "Together these used 96 vCPU-minutes."]}}